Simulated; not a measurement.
{"formula": "Ta3SeI4Br3", "space_group": "P3m1", "property": "refractive index and optical absorption", "method": {"name": "r²SCAN+rVV10 by independent particles, moved to HSE06's gap, without excitons, local fields, phonons or spin–orbit coupling", "program": "dft", "known_error": "In our tests on 54 crystals with direct gaps over 1.2 eV, it missed the refractive index measured below the gap by 3% on average, while Abbe numbers were about a quarter too high, and absorption near the edge was often only half the measured."}, "notes": ["Local fields would lower the index and the absorption most for light polarised perpendicular to its layers. In our tests on four layered semiconductors, that index less the one within the layers was 0.2 to 0.6 too high, so a large birefringence may be half the real one, and a small one many times too small or of the wrong sign. If p, d or f levels of I form a band edge, spin–orbit coupling mixes them, which can brighten a weak or forbidden transition, though not one that parity forbids.", "The onsets share the error of HSE06's gap. We have no test on such crystals, and in our tests on other compounds of early transition metals HSE06 was usually wider than the measured gap, mostly an edge of absorption, by 0.4 to 1.0 eV."], "caution": "Some of these results are doubtful; see the notes after them.", "structure": {"cell": {"a": 7.434, "c": 6.634}, "sites": [["Ta", "3d", 0.1293, 0.8707, 0], ["Se", "1a", 0, 0, 0.2865], ["I", "1b", "1/3", "2/3", 0.7729], ["I", "3d", 0.5026, 0.4974, 0.2337], ["Br", "3d", 0.8353, 0.1647, 0.7469]], "relaxed_in": "r²SCAN+rVV10", "starting_structure": "a calculated one, made by putting other elements into a structure from the Materials Project or the Crystallography Open Database and relaxing it with the learned potential PET-OMat"}, "values": {"refractive_index_at_long_wavelengths": 2.73, "electronic_permittivity": 7.47, "refractive_index_at_589_nm": 2.82, "refractive_index_at_589_nm_by_polarisation": {"across c": 2.76, "along c": 2.92}, "birefringence_at_long_wavelengths": 0.39, "birefringence_at_589_nm": 0.165, "abbe_number": null, "onset_of_direct_absorption_at_1_per_μm_eV": 1.5, "onset_above_band_gap_eV": 0.01, "onset_of_direct_absorption_at_10_per_μm_eV": 1.74, "direct_absorption_at_589_nm_per_μm": 0.76, "efficiency_of_an_ideal_solar_cell_0.5_μm_thick_by_direct_absorption_percent": 30.7}, "ground_state": {"method": "r²SCAN+rVV10", "program": "dft", "energy_above_hull_meV_per_atom": 0, "magnetic_order": "none"}, "notes_on_the_results": {"notes": ["Every transition is moved up by 0.55 eV, which makes the least direct gap 1.50 eV, as in HSE06. That is also its band gap, to within 0.02 eV.", "The transition across r²SCAN+rVV10's least direct gap, at M, is weak: its Kane energy 2|p|²/m is 0.08 eV, as a mean over polarisations (0.11 across c and 0.02 along c). The first transition at that point whose mean Kane energy is 1 eV or more lies 2.31 eV higher.", "The polarisations' onsets lie close together: their spread, from where one reaches 1 per μm to where all do, is 0.02 eV.", "Up to 9 eV, the mean ε₂, smoothed by 0.1 eV, has 7 peaks, of which the lowest in energy and the most prominent are 3.3 at 1.8 eV, 3.5 at 2.8 eV, 8.4 at 3.9 eV and 8.7 at 6.8 eV.", "Light of 589 nm lies above the direct gap, so the index there is the real part of a complex one, which we haven't tested and which can change fast with the wavelength. The mean index rises by 0.5576 from 656 to 486 nm, for an Abbe number of 3.3, which doesn't count, since the crystal absorbs at or near those wavelengths.", "Sunlight (AM1.5G) offers 29.2 mA/cm² above the band gap of 1.49 eV, of which a film 500 nm thick on a mirror, with no reflection at its front, absorbs 27.9. With only the radiative loss of a perfect absorber with that gap, a film's efficiency would be 30.7%.", "The remaining notes are on the crystal's structure and ground state.", "At its size, the gap in r²SCAN+rVV10 is typically 20 to 40% too narrow, by our tests, and can be under half the real one."]}, "run_times": {"this_property": ["HSE06 single point with band energies (11 atoms, 4×4×4 k-mesh, bands at 4 k-points): 1.8 min on 16 vCPUs (Intel Xeon).", "r²SCAN+rVV10 single point with independent-particle optics (11 atoms, 150 k-points, 144 bands, k·p interpolation between the k-points): 70 s on 4 vCPUs (AMD EPYC).", "r²SCAN+rVV10 single point with independent-particle optics (11 atoms, 150 k-points, 1 k-point for the optics, 33 empty bands): 47 s on 4 vCPUs (AMD EPYC).", "Together these used 36 vCPU-minutes."]}}